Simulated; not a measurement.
{"formula": "RbFeMo2O8", "space_group": "P-3m1", "property": "the electronic and static permittivities, Born charges and optical vibrations at Γ", "method": {"name": "the dielectric response, starting from the crystal as relaxed in HSEsol", "program": "our DFT code", "as_run": ["Our DFT code calculated the response to a field and the vibrations at Γ by perturbation theory in HSEsol, for the relaxed crystal, in its magnetic order and averaged over that order's domains. The force constants come from a coarser k-mesh than usual, on which soft polar vibrations come out too soft."], "in_general": "Perturbation theory gives the electronic permittivity and, except in most magnets, the Born charges. Where it can't take the ground state's functional, another stands in. Harmonic vibrations give the ions' part. Against measurements, r²SCAN's electronic permittivity was typically 5% off (HSE06's 2%), at worst 31% high or 66% low, and the top frequency 3%. Across 120 crystals, r²SCAN's static permittivity was typically 4% off below 20, and 21% above. Our DFT code gives the electrons' response and force constants. A repeat uses VASP. Our own scripts take slopes where runs give only forces or Berry phases, impose symmetry and sum rules, find the modes, and apply Gonze and Lee's formulas."}, "notes": ["Our DFT code calculated the response to a field and the vibrations at Γ by perturbation theory in HSEsol, for the relaxed crystal, in its magnetic order and averaged over that order's domains. The force constants come from a coarser k-mesh than usual, on which soft polar vibrations come out too soft."], "caution": "Some of these results are doubtful; see the notes after them.", "structure": {"cell": {"a": 5.656, "c": 7.457}, "sites": [["Rb", "1a", 0, 0, 0], ["Fe", "1b", 0, 0, 0.5], ["Mo", "2d", "1/3", "2/3", 0.2698], ["O", "2d", "1/3", "2/3", 0.0417], ["O", "6i", 0.1624, 0.8376, 0.3429]], "relaxed_in": "HSEsol", "starting_structure": "a calculated one from the Materials Project"}, "values": {"electronic_permittivity": null, "static_permittivity": null, "refractive_index": null, "birefringence": null, "lowest_optical_vibration_at_Γ_in_cm⁻¹": null, "highest_vibration_at_Γ_without_the_longitudinal_shift_in_cm⁻¹": null, "highest_vibration_at_Γ_with_the_longitudinal_shift_in_cm⁻¹": null}, "notes_on_the_results": {"notes": ["This tool's values are printed only as calculated, and are too unsure to count as results. It has a soft vibration that may be polar, which may need a finer k-mesh than is used for a cell of this size.", "Electronic permittivity ε∞, with the ions held: 3.36 in the plane of a and b and 2.99 along c, with a mean of 3.24. Well below the gap and above the vibrations, the mean gives a refractive index of 1.800, and the birefringence is 0.106, with the lower index for a field along c.", "Born charges in e, as means over directions: Rb +1.28, Fe +5.22 (principal values +4.23, +5.71 and +5.71), Mo +4.45 (principal values +3.90, +4.72 and +4.72), O1 −1.35 (principal values −2.75, −0.65 and −0.65), O2 −2.11 (principal values −4.66, −0.85 and −0.83).", "Static permittivity, with the ions free and the cell held: 10.2 in the plane of a and b and 5.85 along c, with a mean of 8.76. Of the 5.52 that the ions add to the mean, 2.62 comes from the vibration at 235 cm⁻¹ (kinetic energy 75% Fe and 22% O), 0.89 from that at 823 cm⁻¹ (79% O and 20% Mo) and 0.49 from that at 57 cm⁻¹ (79% Rb). The polar vibrations' mean frequency, weighted by what each adds and taken over inverse squares, is 145 cm⁻¹.", "Optical vibrations at Γ, without the longitudinal shift, run from 30 to 1025 cm⁻¹, and number 33. The lowest one's kinetic energy is 100% O, and the highest one's 100% O. With the field that a long polar wave brings, the polar vibrations reach 1016 cm⁻¹ at most, so the highest frequency is still the 1025 of one that isn't polar."], "on_the_method": {"caveats": ["This tool's values are printed only as calculated, and are too unsure to count as results. It has a soft vibration that may be polar, which may need a finer k-mesh than is used for a cell of this size."]}}, "run_times": {"this_calculation": ["Our DFT code, HSEsol DFPT Γ-point phonons with their ground state (24 atoms, 12 k-points, spin-polarised): 62 min on 32 vCPUs (AMD EPYC).", "Our DFT code, HSEsol single point (24 atoms, 16 k-points, spin-polarised): 3.7 min on 16 vCPUs (Intel Xeon).", "Our DFT code, HSEsol DFPT permittivity and Born charges with their ground state (24 atoms, 16 k-points, spin-polarised): 33 min on 32 vCPUs (AMD EPYC).", "Together these used 51 vCPU-hours."]}}